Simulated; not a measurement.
{"material": "P6₃/mmc Pt₂B(0001) on Pm-3m ScPt₃(111)", "family": "joints between two conductors", "design": {"substrate": "ScPt3", "film": "Pt2B", "fit": 1}, "method": "One abrupt interface between two stoichiometric slabs in vacuum, at 0 K, with the film strained to the substrate. Indices are on the axes of each space group's standard setting. Each crystal was relaxed beforehand in r²SCAN+rVV10 in VASP. The learned potential PET-MAD ranked its faces and endings, and with D3 chose the arrangement, and but for magnetic metals and some other magnets set the film's thinning and inner displacements and each slab's far face, which DFT holds as they are. r²SCAN+rVV10 in our DFT code (PAW, 480 eV, dipole correction) relaxed up to 6 Å on each side of the interface, and the same atoms of each slab alone, for up to three pairs of endings. The values are those of the pair with the highest work of separation less the cost of its two cuts, which is the potential's less what the bare slabs gain in DFT.", "check_against_measurements": {"summary": "The works were compared with published values for 30 pairs. The 6 pairs of solid elements, whose values rest on estimated surface energies, were 0.27 J/m² off (root mean square), but the 24 of a metal on a carbide, nitride or boride, mostly measured as liquid drops and then raised by 28% (the median by which the solid metals' calculated surface energies exceed their liquids' measured surface tensions), were 1.3 J/m² too high on average, and their differences hardly beat predicting none (1.15 against 1.26 J/m²). The work functions of 41 faces, nearly all of elements, were 0.31 eV off, and 0.11 eV too low on average. Works between other compounds, and the distance, are unchecked. About a fifth of the library was added after this comparison: most of its magnets, ordered alloys and semimetals, every crystal of over 24 atoms, and those with Pr, Nd or a noble gas.", "properties": {"work of separation": {"bar": "missed, with an error in a change of 1.18 J/m², against a bar of 0.45 and 1.44 for predicting no change", "least_change_taken_as_resolved": "1.45 J/m²"}, "contact potential": {"bar": "missed, with an error in a change of 0.41 eV, against a bar of 0.30 and 0.82 for predicting no change", "least_change_taken_as_resolved": "0.45 eV"}}}, "warnings": ["Nothing tests how far the two crystals would react in time, or whether this interface could be grown. Other faces, endings or oxygen contents can give very different values."], "substrate": {"formula": "ScPt3", "space_group": "Pm-3m", "lattice_lengths_A": [3.973, 3.973, 3.973], "face": "(111)", "cells_in_the_ending": 1, "outer_planes_before_relaxing": "ScPt₃, ScPt₃ at 2.3 Å", "on_the_relaxed_bare_face": "each element's outermost atom lies at a depth of 0.0 Å for Sc and 0.1 Å for Pt", "bare_work_function_eV": 4.93}, "film": {"formula": "Pt2B", "space_group": "P6_3/mmc", "lattice_lengths_A": [2.923, 2.923, 10.326], "face": "(0001)", "cells_in_the_ending": 1, "outer_planes_before_relaxing": "Pt, B at 1.4 Å, Pt at 2.8 Å", "on_the_relaxed_bare_face": "each element's outermost atom lies at a depth of 0.0 Å for Pt and 1.4 Å for B", "note": "The lattice lengths are the unstrained crystal's, and the bare levels the strained film's.", "bare_work_function_eV": 5.32}, "fit": "4 cells of Pt₂B(0001) on 1 of ScPt₃(111), with [1-210] along [10-1], in 27.3 Å² and 60 atoms; the film is strained by −3.9% and −3.9% in the plane and +4.8% along its normal", "values": {"work_of_separation_J_per_m2": 3.84, "shortest_distance_across_A": 2.86, "contact_potential_eV": 0.4}, "standard_errors": {}, "definitions": {"work_of_separation_J_per_m2": "The energy to part the interface into two relaxed slabs, with the film still strained.", "shortest_distance_across_A": "The shortest distance between an atom of the substrate and one of the film.", "contact_potential_eV": "The film's work function less the substrate's, on the bare faces that join."}, "search": ["the learned potential PET-MAD, with D3's dispersion, relaxed 32 placings, and has a work of separation of 3.63 J/m² for this one", "ScPt₃ ends, before relaxing and in one cell of its face, in ScPt₃, ScPt₃ at 2.3 Å", "Pt₂B ends, before relaxing and in one cell of its face, in Pt, B at 1.4 Å, Pt at 2.8 Å"], "other_endings": [], "bonding": "shortest distance across 2.86 Å (Pt–Pt, the film's atom first); contacts within 1.17 times their covalent radii and 0.7 Å of both atoms' shortest: Pt–Pt 32.9 per nm² at 2.86–2.88 Å, Pt–Sc 11.0 per nm² at 2.93–2.94 Å", "structure": {"cell_A": [[5.619, 0.0, 0.0], [-2.81, 4.866, 0.0], [0.0, 0.0, 40.96]], "symbols": "Sc Pt Pt Pt Sc Pt Pt Pt Sc Pt Pt Pt Sc Pt Pt Pt Sc Pt Pt Pt Sc Pt Pt Pt Pt B Pt Pt B Pt Pt B Pt Pt B Pt Pt B Pt Pt B Pt Pt B Pt Pt B Pt Pt B Pt Pt B Pt Pt B Pt Pt B Pt", "substrate_atoms": 24, "positions_from_the_learned_potential_A": [[2.81, 1.63, 6.73], [-1.38, 4.04, 6.75], [-0.0, 1.66, 6.76], [1.38, 4.04, 6.75], [-0.0, 3.25, 9.0], [4.21, 0.82, 9.03], [2.81, 3.24, 9.03], [1.41, 0.82, 9.03], [0.0, 0.0, 11.31], [1.4, 2.43, 11.31], [2.81, 0.0, 11.31], [4.21, 2.43, 11.31], [2.81, 1.62, 13.6], [-1.4, 4.06, 13.6], [-0.0, 1.62, 13.6], [1.4, 4.06, 13.6], [0.0, 3.24, 15.91], [4.21, 0.81, 15.87], [2.81, 3.24, 15.87], [1.41, 0.81, 15.87], [2.81, 4.86, 18.1], [1.42, 2.42, 18.17], [2.82, 0.0, 18.17], [4.21, 2.42, 18.17], [1.43, 4.06, 34.23], [1.43, 2.44, 32.8], [1.43, 4.06, 31.29], [1.43, 2.43, 28.84], [1.43, 4.05, 27.37], [1.43, 2.43, 25.91], [1.42, 4.04, 23.45], [1.45, 2.41, 22.03], [1.41, 4.04, 20.53], [0.03, 1.62, 34.23], [0.03, 0.0, 32.8], [0.02, 1.63, 31.29], [-2.78, 4.87, 28.84], [0.03, 1.62, 27.37], [-2.78, 4.87, 25.91], [0.01, 1.61, 23.44], [-2.8, 4.85, 21.98], [0.01, 1.62, 20.53], [-1.38, 4.06, 34.23], [-1.38, 2.44, 32.8], [-1.38, 4.06, 31.29], [-1.38, 2.43, 28.84], [-1.38, 4.05, 27.37], [-1.38, 2.43, 25.91], [-1.39, 4.04, 23.45], [4.21, 2.41, 22.02], [-1.38, 4.04, 20.53], [2.84, 1.62, 34.23], [2.84, 0.0, 32.8], [2.83, 1.63, 31.29], [0.03, 4.87, 28.84], [2.84, 1.62, 27.37], [0.03, 4.87, 25.91], [2.82, 1.61, 23.51], [2.82, 0.01, 22.02], [2.82, 1.61, 20.59]], "relaxed_positions_A": [[2.81, 1.63, 6.73], [-1.38, 4.04, 6.75], [-0.0, 1.66, 6.76], [1.38, 4.04, 6.75], [-0.0, 3.25, 9.0], [4.21, 0.82, 9.03], [2.81, 3.24, 9.03], [1.41, 0.82, 9.03], [0.0, 0.0, 11.31], [1.4, 2.43, 11.31], [2.81, 0.0, 11.31], [4.21, 2.43, 11.31], [2.81, 1.62, 13.6], [-1.4, 4.06, 13.6], [0.0, 1.62, 13.6], [1.4, 4.06, 13.6], [0.01, 3.24, 15.9], [4.21, 0.81, 15.88], [2.82, 3.23, 15.88], [1.42, 0.81, 15.88], [2.81, 4.86, 18.1], [1.41, 2.43, 18.17], [2.82, -0.01, 18.17], [4.22, 2.43, 18.17], [1.47, 4.03, 34.22], [1.47, 2.41, 32.79], [1.47, 4.03, 31.28], [1.47, 2.41, 28.82], [1.47, 4.03, 27.36], [1.47, 2.41, 25.89], [1.41, 4.05, 23.42], [1.45, 2.4, 22.01], [1.4, 4.04, 20.53], [0.07, 1.6, 34.22], [0.07, -0.02, 32.79], [0.06, 1.6, 31.28], [-2.74, 4.84, 28.82], [0.07, 1.6, 27.36], [-2.74, 4.84, 25.89], [0.01, 1.62, 23.42], [-2.8, 4.86, 21.97], [0.01, 1.63, 20.53], [-1.34, 4.03, 34.22], [-1.34, 2.41, 32.79], [-1.34, 4.03, 31.28], [-1.34, 2.41, 28.82], [-1.34, 4.03, 27.36], [-1.34, 2.41, 25.89], [-1.4, 4.05, 23.42], [4.19, 2.4, 22.01], [-1.38, 4.04, 20.54], [2.88, 1.6, 34.22], [2.88, -0.02, 32.79], [2.87, 1.6, 31.28], [0.07, 4.84, 28.82], [2.88, 1.6, 27.36], [0.07, 4.84, 25.89], [2.82, 1.61, 23.5], [2.82, 0.03, 22.01], [2.82, 1.62, 20.55]], "largest_force_eV_per_A": 0.06}, "run_times": ["structure search with the learned potential PET-MAD and D3 (60 atoms): 90 s on 16 vCPUs (AMD EPYC).", "r²SCAN+rVV10 relaxation of a slab in our DFT code, 3 runs (24 to 60 atoms): 51 to 394 s each on 16 vCPUs (Intel Xeon).", "r²SCAN+rVV10 single point of a slab in our DFT code, 3 runs (24 to 60 atoms): 65 to 447 s each on 16 vCPUs (AMD EPYC, Intel Xeon)."]}